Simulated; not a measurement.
{"formula": "NaHoCl4", "space_group": "P2/c", "property": "electric field gradients and quadrupole couplings", "method": {"name": "r²SCAN+rVV10", "program": "our DFT code", "known_error": "In our tests on 74 crystals, 83 quadrupole couplings of various elements lay typically 10% from the measured ones, and within 25% four times in five, though small ones can be far off."}, "notes": ["The gradients are for atoms at rest. Vzz is the tensor's principal value of largest size. A coupling is the size of eQVzz/h, for the isotope's tabulated quadrupole moment Q (Stone, IAEA, INDC(NDS)-0833, 2021). A site's number counts its element's sites in the structure's order.", "Any hyperfine field from the 4f moments of Ho is left out.", "The remaining notes are on the crystal's structure and ground state.", "Ho is calculated as trivalent, with its 4f electrons held in the core, so their moment and levels are left out. Its PAW file is pslibrary's, regenerated with an added f projector that was set by agreement with VASP.", "The gap in r²SCAN+rVV10 is usually too narrow, but the 4f levels that are left out, above all Pr's and Tb's, can really lie inside a wide gap, and make the real one narrower still."], "caution": "Some of these results are doubtful; see the notes after them.", "structure": {"cell": {"a": 6.247, "b": 7.566, "c": 6.693, "beta": 91.27}, "sites": [["Na", "2e", 0, 0.1452, 0.25], ["Ho", "2f", 0.5, 0.6583, 0.25], ["Cl", "4g", 0.247, 0.1194, 0.5886], ["Cl", "4g", 0.2687, 0.3961, 0.0706]], "relaxed_in": "r²SCAN+rVV10", "starting_structure": "a guess, made by putting other elements into another crystal's structure, and relaxing or resizing it with learned potentials"}, "values": {"sites": {"Na": {"Vzz_1e21_V_per_m2": -0.38, "asymmetry": 0.18, "isotope": "23Na", "quadrupole_coupling_size_MHz": 0.962, "highest_NQR_line_MHz": 0.483}, "Ho": {"Vzz_1e21_V_per_m2": null}, "Cl1": {"Vzz_1e21_V_per_m2": 4.11, "asymmetry": 0.58, "Vzz_axis": "towards a neighbouring Ho", "isotope": "35Cl", "quadrupole_coupling_size_MHz": 8.12, "highest_NQR_line_MHz": 4.28}, "Cl2": {"Vzz_1e21_V_per_m2": -5.12, "asymmetry": 0.22, "Vzz_axis": "at 84° to its shortest bond (to Ho)", "isotope": "35Cl", "quadrupole_coupling_size_MHz": 10.1, "highest_NQR_line_MHz": 5.09}}}, "ground_state": {"method": "r²SCAN+rVV10", "program": "our DFT code", "energy_above_hull_meV_per_atom": 9, "magnetic_order_without_4f_moments": "none"}, "notes_on_the_results": {"notes": ["In 10²¹ V/m², Vzz comes out as +4.77 (asymmetry 0.92) at Ho. That isn't given as a value, since the 4f electrons are frozen as a round shell, which leaves out their own gradient.", "By Löwdin's projections, Cl1's p orbital along the axis of Vzz holds 1.80 electrons, and the two across it 1.89 each on average; Cl2's p orbital along the axis of Vzz holds 1.89 electrons, and the two across it 1.80 each on average. These counts move charge from anions to cations, so they compare only between sites with like neighbours, and to about 0.03 electron. In our tests an imbalance of under 0.2 electron followed the gradient poorly.", "Where the asymmetry is near 1, Vzz's sign and axis say little.", "The remaining notes are on the crystal's structure and ground state.", "The crystal lies 9 meV per atom above another structure of this formula, one from the Materials Project in space group P-1."]}, "run_times": {"this_property": ["Our DFT code, r²SCAN+rVV10 single point with electric field gradients (12 atoms, 120 k-points): 8 s on 16 vCPUs (Intel Xeon).", "Our DFT code, r²SCAN+rVV10 single point (12 atoms, 120 k-points): 12 s on 16 vCPUs (Intel Xeon).", "Together these used 5.3 vCPU-minutes."]}}